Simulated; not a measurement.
{"step": "Co(tmeda)Cl2* + AlCl2* → Co(tmeda)Cl* + AlCl3*", "abbreviations": {"tmeda": "tetramethylethylenediamine, C6H16N2"}, "face": "CoAl(110)", "about": "Part of a network of reactions for the thermal atomic layer deposition of CoAl on itself. The slab was cut from the crystal at rev-vdW-DF2's lattice (a = 2.839 Å), and is 6.2 Å thick, with its lowest 50% of atoms held and Al and Co outermost. It's the face that NiAl and RhAl have lowest in rev-vdW-DF2, and its surface energy is 5% above that of CoAl's own lowest, (210), at the middle of the film's range of chemical potentials. In rev-vdW-DF2's tests of this slab with Cl, CO and an adatom, a finer k-mesh than the energies' moved an energy of adsorption by up to 0.02 eV (0.8%), a wider cell (where the site was the same) by 0.006 eV (0.3%), and more held layers by 0.04 eV (1.9%), where the percentages are of those energies' mean size. The clean slab has no moment in rev-vdW-DF2, but r²SCAN+rVV10 has a magnetic state that is 41 meV an atom lower, which isn't used.", "method": "Plane-wave PAW DFT in our DFT code. rev-vdW-DF2 made the structures and vibrations, from starts that learned potentials proposed, and r²SCAN+rVV10, optB88-vdW and RPBE are single points on those structures. optB88-vdW is close kin to rev-vdW-DF2, so their agreement shows little, and RPBE has no dispersion, so it binds large fragments too weakly. A star marks what is adsorbed. Each fragment is alone in its cell on a clean face, where a film that grows is crowded and rough. Energies are electronic, with no zero-point energy unless they say so. The slab is Al56Co56, with its lowest 56 atoms held, in a cell of 1.60 nm² by 25 Å, with a dipole correction. Its k-mesh is 2×2 shifted for structures and 2×2 shifted for energies, which are extrapolated from a Gaussian smearing of 0.2 eV. Each energy had a search for lower electronic states. rev-vdW-DF2's also tested for a magnet, and the other methods have spin only where it found one. Wavenumbers are with the slab held still, so by the reduced mass the stretch of a bond to one of its atoms is too low, by up to about half where that atom is much the lighter. Reactants and products are each at their lowest found, and apart, from runs that aren't among those timed here. For a metal complex that any cycle doses, a whole silane, H2, O2, O3 and N2O, that is only among the forms in which it lands from the gas. Atoms count as bonded within 1.22 times the sum of their covalent radii plus 0.1 Å, and hollows of different stacking aren't told apart.", "search": "The learned potential PET-MAD began 36 scans and 80 guesses with the bonds half made, and refined the lowest, which it also tried at 24 other places. Another learned potential climbed from 32 copies of the lowest tops. DFT tried 2 of the lowest paths, and a lower one may exist. Moves between sites and conformers are taken to be faster than the step. One calculator jumped between all these structures, which is the likely cause of any warning on its trajectory's energy.", "known_errors": ["Against 15 barriers of small molecules on Ru, Rh, Ir and NiAl, derived from measurements (three are those of functionals that match molecular beams, one of them RPBE), the mean absolute error was 0.41 eV (46% of the mean size) in rev-vdW-DF2, 0.50 (55%) in r²SCAN+rVV10, 0.35 (39%) in optB88-vdW and 0.16 (18%) in RPBE. On average rev-vdW-DF2 put the 7 from the gas 0.56 eV (77%) too low, the 5 splittings on the surface 0.29 eV (31%) too low and the 3 recombinations 0.28 eV (22%) too high. In rev-vdW-DF2, 29 differences between them of over 0.2 eV (0.87 on average) were 58% off, and 86% had the right sign. So rev-vdW-DF2 missed our pass mark (0.2 eV and 25%, with differences under 50% off and 85% right in sign). RPBE met it. Trends between faces are barely tested. No measured case had a halogen, a precursor or a large ligand, or was on Mo or a silicide.", "In all 26 whole reactions that were checked against tabulated enthalpies (of metal halides, carbonyls and RuO₄), all four methods put the way from the gaseous precursor to the film too far uphill, by a mean 1.6 to 1.9 eV a molecule (47% to 57% of the mean size). Their spread doesn't show this error, and how it's shared among the steps is unknown.", "A random 162 steps were searched again on PET-MAD alone, about three times as hard and from another seed. In rev-vdW-DF2 its top was over 0.1 eV lower (about 14% of a typical barrier) in 24, and that much higher in 11. Only 10 of the lower ones were converged saddles that lead to the products, and those were at most 0.5 eV lower.", "As a test of the program alone, VASP made r²SCAN+rVV10 single points on the same structures for 1099 steps of smaller fragments without spin. Its barriers differed from our DFT code's by a mean 0.004 eV (0.6% of their mean size), and by at most 0.03."], "outcome": "On the lowest proposed path DFT couldn't converge this step's saddle, so the barrier is only an estimate, which may be too high or too low. The top is no stationary point: DFT relaxed it with its reacting coordinates held where PET-MAD's path was highest, and with springs on any other bond within the adsorbate that was about to part. ", "reaction_energy_eV": {"rev-vdW-DF2": -0.57, "optB88-vdW": -0.63, "RPBE": -0.55, "signs": "agree"}, "in_rev-vdW-DF2": {"apart": {"Co(tmeda)Cl2*": "Co to 1 Al and 1 Co; Cl to 2 Al and 1 Co; Cl to 1 Co", "AlCl2*": "Al to 2 Al and 1 Co; Cl to 1 Co", "AlCl3*": "Al to 2 Al and 1 Co; Cl to 1 Al; Cl to 1 Co", "Co(tmeda)Cl*": "Co to 2 Al and 1 Co; Cl to 1 Co"}, "at_the_top": {"bonds_to_the_slab_Å": {"Co1–Al(s)": [2.49], "Co1–Co(s)": [2.71], "Cl26–Co(s)": [2.37], "Cl27–Co(s)": [2.27], "Cl27–Al(s)": [2.76], "Al28–Co(s)": [2.31], "Al28–Al(s)": [3.15]}, "own_bonds_Å": {"Co1–N6": 2.29, "C2–N6": 1.48, "N6–C7": 1.48, "N6–C11": 1.49, "C11–C14": 1.51, "Co1–N17": 2.17, "C14–N17": 1.49, "N17–C18": 1.49, "N17–C22": 1.48, "Co1–Cl27": 2.33, "Cl26–Al28": 2.45, "Al28–Cl29": 2.18, "Al28–Cl30": 2.18}, "bader_charge_e": -0.26, "bader_charges_e": {"Co1": 0.46, "C2": 0.3, "N6": -0.94, "C7": 0.28, "C11": 0.3, "C14": 0.29, "N17": -0.94, "C18": 0.28, "C22": 0.27, "Cl26": -0.7, "Cl27": -0.62, "Al28": 2.12, "Cl29": -0.83, "Cl30": -0.82}, "work_function_eV": {"clean": 5.01, "with_it": 4.2}, "d_band_centre_of_the_bonded_atoms_when_clean_eV": -0.72, "moment_of_the_cell_μB": 3.23, "largest_move_of_a_slab_atom_Å": 0.16, "wavenumbers_cm-1": "41i 30 36 46 62 66 76 83 91 97 99 114 126 128 136 151 164 169 174 203 208 218 231 233 237 246 282 301 333 344 355 413 423 432 448 450 465 485 581 764 782 907 941 978 992 994 1033 1053 1066 1079 1105 1139 1159 1187 1216 1222 1258 1283 1335 1349 1372 1386 1399 1404 1416 1425 1427 1430 1435 1444 1447 1448 1456 1469 2729 2876 2877 2898 2903 2904 2929 2936 2957 2993 2997 3005 3030 3042 3051 3071"}}, "notes": ["Whatever has over nine atoms other than H is in a wider cell than the rest. Each energy is taken against its own cell's clean slab.", "In rev-vdW-DF2, r²SCAN+rVV10, optB88-vdW, RPBE the top lies below the reactants or the products, so the barrier is only the rise to the higher of those."], "doubts": ["Some of these results are doubtful; see the notes after them."], "notes_on_the_results": {"doubts": ["Co(tmeda)Cl2* has a moment, but r²SCAN+rVV10 would make the whole slab a magnet. So that method ran without spin, and its energy includes rev-vdW-DF2's change with spin, of -0.65 eV.", "Co(tmeda)Cl2* has a moment in RPBE that differs from rev-vdW-DF2's by over 2 μB, so that energy may include the slab's own magnetism.", "Co(tmeda)Cl* has a moment, but r²SCAN+rVV10 would make the whole slab a magnet. So that method ran without spin, and its energy includes rev-vdW-DF2's change with spin, of -0.22 eV.", "The top has a moment, but r²SCAN+rVV10 would make the whole slab a magnet. So that method ran without spin, and its energy includes rev-vdW-DF2's change with spin, of -0.62 eV.", "The minimum just after the top lies 0.26 eV below the products apart, so the way back from there is that much higher.", "The minimum just before the top, with the reactants side by side, lies 0.17 eV below them apart, so the barrier from there is that much higher."]}, "run_times": ["a search for a fragment's poses with the learned potential PET-MAD (139 atoms): 1,098 s on 16 vCPUs (AMD EPYC).", "a search for a step's saddles with the learned potential PET-MAD (142 atoms): 5,325 s on 16 vCPUs (Intel Xeon).", "rev-vdW-DF2 search for a saddle and its ends in our DFT code, with the learned potential PET-MAD choosing the steps (142 atoms): 17,252 s on 16 vCPUs (Intel Xeon).", "rev-vdW-DF2 relaxation of a slab in our DFT code (112 atoms): 90 s on 16 vCPUs (AMD EPYC).", "rev-vdW-DF2 single point on a slab in our DFT code, with a search for lower electronic states, 4 runs (112 to 142 atoms): 39 to 1,144 s each on 16 vCPUs (AMD EPYC, Intel Xeon).", "r²SCAN+rVV10 single point on a slab in our DFT code, with a search for lower electronic states, 2 runs (112 to 142 atoms): 213 to 229 s each on 16 vCPUs (AMD EPYC).", "optB88-vdW single point on a slab in our DFT code, with a search for lower electronic states, 2 runs (112 to 142 atoms): 59 to 2,249 s each on 16 vCPUs (AMD EPYC).", "RPBE single point on a slab in our DFT code, with a search for lower electronic states, 2 runs (112 to 142 atoms): 37 to 1,683 s each on 16 vCPUs (AMD EPYC, Intel Xeon).", "searches for saddles and their ends with a learned potential, and not DFT (142 atoms): 21 s on one shared H100.", "rev-vdW-DF2 force constants of an adsorbate by finite differences in our DFT code, 5 runs (142 atoms): 1,794 to 5,354 s each on 16 vCPUs (AMD EPYC, Intel Xeon)."]}